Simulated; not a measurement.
{"formula": "LaMg3In2", "space_group": "C2/m", "property": "optical response and colour of a metal", "method": {"name": "r²SCAN", "program": "dft", "known_error": "In our tests on 21 metals, its reflectance near 633 nm missed the measured one by 4 percentage points in the median, but by 19 to 28 in copper, TiN and AuAl₂, and in an earlier test by 38 in VN."}, "notes": ["The spectrum is that of independent particles, without local fields or spin–orbit coupling. The free electrons' damping isn't calculated, but taken as 0.1 eV. The transitions between bands are smeared by 0.1 eV, and their lifetimes, which would smooth peaks and dips, are left out.", "A reflectance is a flat surface's at normal incidence, and the colour is that of its mirror reflection in daylight. They and ε are means over polarisations. The film is free-standing and has that mean ε, and the sunlight is AM1.5G. The sphere is far smaller than the wavelength, and a value for a range is a mean over photon energy.", "r²SCAN misplaces the f levels of La, so the transitions from or to them are unreliable.", "The lowest plasmon is taken as the first energy at which ε₁ rises through zero with an ε₂ under 2, or under 5 if that zero is sharp. The strongest peak of energy loss can lie far higher. Over 8 eV ε₁ often grazes zero, so the plasmon can be many eV wide, and another zero could have counted. Its energy hasn't been tested against measurement."], "values": {"unscreened_plasma_energy_of_free_electrons_eV": 2.46, "least_unscreened_plasma_energy_over_polarisations_eV": 1.78, "polarisation_of_plasmon_and_onset": "in the direction in which the crystal conducts best", "lowest_plasmon_eV": 11.55, "interband_onset_eV": null, "reflectance_percent": {"450 nm": 64, "550 nm": 65, "633 nm": 65, "650 nm": 65}, "permittivity_at_633_nm": {"ε1": -8.1, "ε2": 29}, "interband_ε2": {"0.5 eV": 80, "0.75 eV": 50, "1 eV": 40, "1.25 eV": 36, "1.5 eV": 38, "2 eV": 28, "3 eV": 12, "5 eV": 4.0}, "plasmonic_quality_−ε1/ε2_at_633_nm": 0.28, "colour_CIELAB": {"L*": 84, "a*": -1, "b*": 1, "C*": 1}, "sunlight_absorbed_by_an_opaque_piece_percent": 36, "daylight_through_a_10_nm_film_percent": 17, "width_of_hyperbolic_range_eV": 0.0, "absorption_of_a_small_sphere_in_water_um2_per_um3": {"400 to 700 nm": 13, "700 to 1350 nm": 3.7}, "mean_interband_ε2_from_800_to_2500_nm": 46}, "structure": {"cell": {"a": 17.53, "b": 4.859, "c": 7.765, "beta": 111.54}, "sites": [["La", "4i", 0.1222, 0, 0.189], ["Mg", "4i", 0.0678, 0, 0.6976], ["Mg", "4i", 0.3059, 0, 0.0836], ["Mg", "4i", 0.3673, 0, 0.4944], ["In", "4i", 0.2326, 0, 0.6804], ["In", "4i", 0.4834, 0, 0.1704]], "relaxed_in": "r²SCAN", "starting_structure": "a calculated one from the Alexandria database"}, "ground_state": {"method": "r²SCAN", "program": "dft", "energy_above_hull_meV_per_atom": 27, "magnetic_order": "none"}, "notes_on_the_results": {"notes": ["The free electrons' plasma energy is 2.46 eV (2.9 along b, 2.5 at 32° from a and 1.8 at 53° from c). The plasmon is given for light polarised in the direction in which the crystal conducts best. That polarisation's ε₁ first rises through zero at 0.73 eV, but with an ε₂ of 40 that is too damped to count as a plasmon. The lowest zero that is sharp, or has little loss, is the plasmon at 11.55 eV.", "For light polarised in the direction in which the crystal conducts best, the ε₂ of the transitions between bands is already over 1 at 0.3 eV, the lowest energy that is looked at, so no onset is given. A clear window, in which it stays under 1 just above the plasmon, is looked for only where the plasmon lies under 5 eV.", "At 633 nm, depending on the polarisation, the reflectance runs from 62 to 69%, a contrast of 6 points by the unrounded values.", "The absorption of a small sphere of it in water has no strong, clear peak between 0.5 and 5 eV, but rises to 109 μm² per μm³ by 5 eV. The sphere's plasmon needs ε₁ near −3.5 and a small ε₂.", "From 0.3 eV, the lowest energy that is looked at, to 1.83 eV, ε₁ is negative for one polarisation and positive for another. But to count as hyperbolic it has to be larger in size than ε₂ in both, and no such range is 0.05 eV wide. Within that stretch it comes nearest at 0.30 eV, where ε is −60 + 92i along b and 62 + 85i at 52° from a."]}, "run_times": {"this_property": ["r²SCAN single point with independent-particle optics (12 atoms, 192 k-points, 96-point k-mesh for the optics, 177 bands, k·p interpolation between the k-points): 56 s on 16 vCPUs (AMD EPYC)."]}}